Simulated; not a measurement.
{"formula": "LiAl(SO4)2", "space_group": "C2/m", "property": "electric field gradients and quadrupole couplings", "method": {"name": "r²SCAN", "program": "dft", "known_error": "In our tests on 74 crystals, 83 quadrupole couplings of various elements lay typically 10% from the measured ones, and within 25% four times in five, though small ones can be far off."}, "notes": ["The gradients are for atoms at rest. Vzz is the tensor's principal value of largest size. A coupling is the size of eQVzz/h, for the isotope's tabulated quadrupole moment Q (Stone, IAEA, INDC(NDS)-0833, 2021). A site's number counts its element's sites in the structure's order.", "The remaining notes are on the crystal's structure and ground state.", "The gap in r²SCAN is typically 20 to 30% too narrow, by our tests."], "structure": {"cell": {"a": 7.752, "b": 5.064, "c": 6.596, "beta": 93.52}, "sites": [["Li", "2a", 0, 0, 0], ["Al", "2c", 0, 0, 0.5], ["S", "4i", 0.3418, 0, 0.273], ["O", "4i", 0.2307, 0, 0.447], ["O", "4i", 0.2459, 0, 0.0799], ["O", "8j", 0.0442, 0.2615, 0.7079]], "relaxed_in": "r²SCAN", "starting_structure": "a calculated one, made by putting other elements into a structure from the Materials Project or the Crystallography Open Database and relaxing it with the learned potential PET-OMat"}, "values": {"sites": {"Li": {"Vzz_1e21_V_per_m2": -0.22, "asymmetry": 0.17, "isotope": "7Li", "quadrupole_coupling_size_MHz": 0.217, "highest_NQR_line_MHz": 0.109}, "Al": {"Vzz_1e21_V_per_m2": -1.15, "asymmetry": 0.52, "Vzz_axis": "towards a neighbouring O", "isotope": "27Al", "quadrupole_coupling_size_MHz": 4.07, "highest_NQR_line_MHz": 1.17}, "S": {"Vzz_1e21_V_per_m2": -3.16, "asymmetry": 0.41, "isotope": "33S", "quadrupole_coupling_size_MHz": 5.3, "highest_NQR_line_MHz": 2.72}, "O1": {"Vzz_1e21_V_per_m2": 15.0, "asymmetry": 0.21, "isotope": "17O", "quadrupole_coupling_size_MHz": 9.28, "highest_NQR_line_MHz": 2.76}, "O2": {"Vzz_1e21_V_per_m2": 12.9, "asymmetry": 0.19, "isotope": "17O", "quadrupole_coupling_size_MHz": 7.99, "highest_NQR_line_MHz": 2.38}, "O3": {"Vzz_1e21_V_per_m2": 14.9, "asymmetry": 0.25, "isotope": "17O", "quadrupole_coupling_size_MHz": 9.23, "highest_NQR_line_MHz": 2.74}}}, "ground_state": {"method": "r²SCAN", "program": "dft", "energy_above_hull_meV_per_atom": 18, "magnetic_order": "none"}, "notes_on_the_results": {"notes": ["By Löwdin's projections, Al's p orbital along the axis of Vzz holds 0.41 electrons, and the two across it 0.41 each on average. These counts move charge from anions to cations, so they compare only between sites with like neighbours, and to about 0.03 electron. In our tests an imbalance of under 0.2 electron followed the gradient poorly."]}, "run_times": {"this_property": ["r²SCAN single point with electric field gradients (12 atoms, 300 k-points): 10 s on 4 vCPUs (Intel Xeon).", "r²SCAN single point (12 atoms, 300 k-points): 25 s on 4 vCPUs (Intel Xeon).", "Together these used 2.3 vCPU-minutes."]}}